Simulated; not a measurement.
{"formula": "RuIn3", "space_group": "P4_2/mnm", "property": "relaxed structure and ground state", "method": {"name": "HSEsol", "program": "dft", "in_general": "The crystal is relaxed with density functional theory in a plane-wave PAW code, using HSEsol, a hybrid of PBEsol with a quarter of exact exchange at short range, with spin. DFT starts from a learned potential's guess (PET-MAD or PET-OMat) where that lies near the starting structure, and from the starting structure too where the guess goes far. A few collinear magnetic orders are tried wherever a moment survives, and the relaxation keeps the starting symmetry unless such an order lowers it. All this is at 0 K, for perfectly ordered crystals, without zero-point energy, spin–orbit coupling, a Hubbard U or long-range dispersion forces. Here r²SCAN relaxes each crystal first and searches its magnetic orders. HSEsol then relaxes it again on a coarser k-mesh, and its energy is corrected to the usual mesh by the change that r²SCAN shows between the two. In HSE06, where we tested it, that leaves an error of about 2 meV per atom in an insulator, and up to 20 in a metal. Where both functionals give a crystal no moments and a gap of over 0.15 eV, and r²SCAN shows that the coarser mesh displaces its structure, that is corrected in the same way.", "caveats": ["HSEsol keeps HSE06's screening length, which HSE06's authors chose partly by its agreement with 13 solids' measured band gaps, and this crystal may have been among them."]}, "values": {"volume_Å3_per_atom": 21.67, "density_g_per_cm3": 8.54, "formation_energy_eV_per_atom": -0.298, "band_gap_eV": 0.5, "least_direct_gap_eV": 1.07, "magnetic_order": "none"}, "structure": {"cell": {"a": 6.943, "c": 7.191}, "sites": [["Ru", "4f", 0.1549, 0.1549, 0], ["In", "4c", 0, 0.5, 0], ["In", "8j", 0.3447, 0.3447, 0.263]], "relaxed_in": "HSEsol", "starting_structure": "a calculated one from the Materials Project", "before_relaxation": {"space_group": "P4_2/mnm", "cell": {"a": 7.029, "c": 7.314}, "sites": [["Ru", "4f", 0.1559, 0.1559, 0], ["In", "4c", 0, 0.5, 0], ["In", "8j", 0.3447, 0.3447, 0.2635]]}}, "notes_on_the_results": {"notes": ["Relaxed RuIn₃: space group P4_2/mnm, 16 atoms in the primitive cell, 21.67 Å³ per atom, 8.54 g/cm³", "Neighbours: Ru has 8 In (2 at 2.63, 2 at 2.65 and 4 at 2.75 Å) and 1 Ru at 3.04 Å. In1 has 2 Ru at 2.63 Å (180° apart) and 8 In (4 at 3.13 and 4 at 3.24 Å). In2 has 3 Ru (1 at 2.65 and 2 at 2.75 Å) and 6 In at 3.05 to 3.41 Å.", "Formation energy: −0.298 eV per atom, from hcp Ru (space group P6_3/mmc) and tetragonal In (space group I4/mmm).", "Magnetism: no moments. No lower state with moments came from a search in r²SCAN, or from a start with high spins in HSEsol.", "r²SCAN had relaxed the crystal to 22.50 Å³ per atom.", "Band gap (HSEsol): 0.50 eV, indirect, from a point near k = (0.46, 0.42, 0.5) to a point near k = (0, 0, 0.4). The least direct gap is 1.07 eV, at a point near k = (0.36, 0, 0.25). On this structure r²SCAN's gap is 0.33 eV, and its least direct gap is 0.77 eV. Here k is in the reciprocal axes of the conventional cell."]}, "run_times": {"this_calculation": ["r²SCAN single point, 5 runs (16 atoms): from 5 s (3×3×3 k-mesh) to 16 s (36 k-points, spin-polarised) on 4 vCPUs (AMD EPYC), summing to 63 s.", "r²SCAN relaxation (16 atoms, 48 k-points, 4 steps): 18 s on 4 vCPUs (AMD EPYC).", "HSEsol single point, 3 runs (16 atoms, 3×3×3 k-mesh): from 60 s to 2.4 min (spin-polarised) on 16 vCPUs (AMD EPYC), summing to 5.4 min.", "HSEsol relaxation (16 atoms, 3×3×3 k-mesh, 6 steps): 5.3 min on 16 vCPUs (AMD EPYC).", "r²SCAN single point with band energies, 2 runs (16 atoms, 5×5×5 k-mesh): 12 s (bands at 58 k-points) and 17 s (bands at 33 k-points) on 16 vCPUs.", "r²SCAN single point with band energies, 2 runs (16 atoms, 5×5×5 k-mesh): 10 s (bands at 5 k-points) and 11 s (bands at 10 k-points) on 4 vCPUs (AMD EPYC).", "HSEsol single point with band energies (16 atoms, 54 k-points, bands at 7 k-points): 3.6 min on 16 vCPUs (Intel Xeon).", "Together these used 4.1 vCPU-hours."]}}